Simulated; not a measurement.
{"formula": "Mg3Mn4O7", "space_group": "Immm", "property": "dielectric response", "method": {"name": "r²SCAN+U (U = 1.7 eV on Mn) finite displacements for the vibrations and the Born charges, by forces and Berry phases, and HSE06 perturbation theory for the electronic permittivity, at 0 K, in its magnetic order and averaged over that order's domains", "program": "dft", "known_error": "In our tests of this method on magnetic insulators in which HSE06 gave a value, most of them with a U, the electronic permittivity was typically 5% from the measured one (12 crystals, whose mean errors reached 10%), and the static one typically 7% (15, many measured at room temperature, whose mean errors reached 21%)."}, "notes": ["Perturbation theory here doesn't take r²SCAN with spin, so the electronic permittivity is HSE06's, on the same structure.", "The indices and the reflectance, at normal incidence, hold well below the gap and above the vibrations, and the polarisability is by Clausius and Mossotti's relation. A single permittivity is a mean over directions, and the single index and the reflectance follow from the mean electronic permittivity. The principal indices are listed lowest first, and the birefringence is their spread.", "Tensors have x along a and y in the plane of a and b, and a Born tensor is that of the atom at its site's listed position, with a row for each direction of the field. An element's sites are numbered in the structure's order.", "The listed frequencies are harmonic, at Γ and transverse, with each degenerate set given once. Stability away from Γ wasn't calculated.", "The remaining notes are on the crystal's structure and ground state.", "In our tests on oxides of divalent Mn or Ni, the gap in r²SCAN with a U was mostly too narrow, by up to 1.8 eV.", "r²SCAN+U can choose the wrong magnetic order, or give one to a crystal that really has none."], "structure": {"cell": {"a": 3.059, "b": 4.356, "c": 21.646}, "sites": [["Mg", "2a", 0, 0, 0], ["Mg", "4i", 0, 0, 0.1412], ["Mn", "4i", 0, 0, 0.2851], ["Mn", "4i", 0, 0, 0.4286], ["O", "2d", 0.5, 0, 0.5], ["O", "4j", 0.5, 0, 0.0703], ["O", "4j", 0.5, 0, 0.2085], ["O", "4j", 0.5, 0, 0.3565]], "relaxed_in": "r²SCAN+U (U = 1.7 eV on Mn)", "starting_structure": "a calculated one from the Materials Project"}, "values": {"static_permittivity": 15.7, "electronic_permittivity": 3.92, "ionic_permittivity": 11.8, "refractive_index": 1.98, "principal_refractive_indices": [1.976, 1.978, 1.985], "birefringence": 0.01, "reflectance_below_the_gap": 0.108, "electronic_polarisability_Å3_per_formula_unit": 17.0, "static_permittivity_tensor": [[14.7, 0, 0], [0, 16.2, 0], [0, 0, 16.2]], "electronic_permittivity_tensor": [[3.91, 0, 0], [0, 3.94, 0], [0, 0, 3.9]], "born_charges_e": [{"site": "Mg1", "mean": 2.08, "tensor": [[2.05, 0, 0], [0, 2.11, 0], [0, 0, 2.09]]}, {"site": "Mg2", "mean": 2.08, "tensor": [[2.05, 0, 0], [0, 2.09, 0], [0, 0, 2.12]]}, {"site": "Mn1", "mean": 2.33, "tensor": [[2.32, 0, 0], [0, 2.39, 0], [0, 0, 2.29]]}, {"site": "Mn2", "mean": 2.36, "tensor": [[2.29, 0, 0], [0, 2.3, 0], [0, 0, 2.48]]}, {"site": "O1", "mean": -2.29, "tensor": [[-2.41, 0, 0], [0, -1.87, 0], [0, 0, -2.58]]}, {"site": "O2", "mean": -2.16, "tensor": [[-1.93, 0, 0], [0, -2.53, 0], [0, 0, -2.01]]}, {"site": "O3", "mean": -2.24, "tensor": [[-2.14, 0, 0], [0, -2.47, 0], [0, 0, -2.12]]}, {"site": "O4", "mean": -2.27, "tensor": [[-2.4, 0, 0], [0, -1.88, 0], [0, 0, -2.52]]}], "infrared_active_frequencies_cm-1": [113, 132, 202, 210, 211, 238, 276, 282, 294, 310, 314, 317, 323, 352, 372, 389, 402, 413, 476, 496, 584], "permittivity_that_each_adds": [0.06, 0.0, 0.46, 0.03, 0.15, 1.28, 2.35, 1.08, 0.1, 0.01, 0.39, 2.53, 2.41, 0.04, 0.13, 0.35, 0.13, 0.05, 0.22, 0.01, 0.0], "other_optical_frequencies_cm-1": [111, 136, 159, 190, 205, 205, 253, 279, 299, 302, 305, 329, 378, 397, 428, 465, 473, 594], "highest_polar_longitudinal_frequency_cm-1": 625}, "ground_state": {"method": "r²SCAN+U", "program": "dft", "energy_above_hull_meV_per_atom": 27, "magnetic_order": "antiferromagnetic"}, "notes_on_the_results": {"notes": ["Of the 11.8 that the ions add to the mean permittivity, 2.53 comes from the vibration at 317 cm⁻¹ (kinetic energy 53% Mg and 45% O), 2.41 from that at 323 cm⁻¹ (53% O and 46% Mg) and 2.35 from that at 276 cm⁻¹ (51% O, 26% Mn and 22% Mg). The lowest vibration that adds 0.1 or more is at 202 cm⁻¹ (48% Mg, 28% O and 24% Mn), and adds 0.46. The polar vibrations' mean frequency, weighted by what each adds and taken over inverse squares, is 287 cm⁻¹.", "The lowest optical vibration's kinetic energy is 62% Mn, 20% O and 18% Mg, and the highest one's 71% O and 23% Mg.", "The structure's symmetry forbids piezoelectricity.", "For comparison, the crystal was relaxed again and calculated wholly in PBEsol, with a U of 3.9 eV on Mn. Its volume there is 0.4% larger. Its gap on the k-mesh is then 2.10 eV. That gives a mean electronic permittivity of 4.40 and a static one of 16.7, with the lowest vibration at 110 cm⁻¹. That relaxation, and any run in PBEsol with phonons or Berry phases, count in this record's times, but not in its values."]}, "run_times": {"this_property": ["r²SCAN+U finite-difference Γ-point phonons with their ground state (28 atoms, 60 k-points, spin-polarised): 8.4 min on 16 vCPUs (Intel Xeon).", "r²SCAN+U single point with Berry-phase polarisation, 23 runs (28 atoms, 6×6×6 k-mesh, spin-polarised): 38 s to 2.6 min each on 16 vCPUs, summing to 41 min.", "HSE06 single point (28 atoms, 15 k-points, spin-polarised): 16 s on 16 vCPUs (AMD EPYC).", "HSE06 DFPT permittivity and Born charges with their ground state (28 atoms, 15 k-points, spin-polarised): 9.9 min on 32 vCPUs (Intel Xeon).", "PBEsol+U single point (28 atoms, 40 k-points, spin-polarised): 20 s on 4 vCPUs (Intel Xeon).", "PBEsol+U single point (28 atoms, 162 k-points, spin-polarised): 16 s on 16 vCPUs (Intel Xeon).", "PBEsol+U relaxation (28 atoms, 40 k-points, spin-polarised, 5 steps): 6 s on 16 vCPUs (AMD EPYC).", "PBEsol+U single point with band energies, 2 runs (28 atoms, 162 k-points, spin-polarised): 19 s (bands at 98 k-points) and 50 s (bands at 43 k-points) on 16 vCPUs.", "PBEsol+U DFPT Γ-point phonons, permittivity and Born charges with their ground state (28 atoms, 60 k-points, further k-points of its own for the field's response, spin-polarised): 4.8 min on 16 vCPUs (Intel Xeon).", "Together these used 20 vCPU-hours."]}}